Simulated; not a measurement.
{"formula": "Y12Co6Bi", "space_group": "Im-3", "property": "orbital make-up of the electronic states", "method": {"name": "r²SCAN, with Löwdin's projections of the states", "program": "our DFT code", "known_error": "In our tests on 61 crystals, our DFT code and VASP agreed within 0.05 eV on a centre and 1 point on a share nine times in ten, but another choice of orbitals often changes a share by 10 to 60% of itself, and typically moves a centre by 0.1 eV, or by 0.3 for an early metal's d and 0.7 for a metal's p."}, "notes": ["Our DFT code projects the states on free atoms' orbitals, made orthogonal by Löwdin's method, and our own script averages over energy, so counts and shares are approximate.", "A shell's centre is the mean energy of the middle 80% of its filled states, over all its element's atoms, and its marks are the means around their 10% and 90% points. Its count includes its share of the bonds, so a formally empty shell has one too.", "Energies are from the Fermi level, and states are counted down to −12 eV, or −17 for Y 4d, Bi 6s and Bi 6p. A shell may have gaps between its marks, so its centre is a mean and needn't be a level. Weight in a distant band can pull a mark far out, and the centre too.", "Densities of states are of both spins, and are converged to about 5%, except beside narrow peaks and in dips. Those at the Fermi level are averaged over about 0.1 eV, so beside a steep edge they take in its tail.", "The rest of the states lies in shells that aren't named, such as most elements' outer s, or in no orbital, as between the atoms. Most metals' empty p shells aren't projected on, so their neighbours' counts and shares take in part of that weight.", "The d shell of Y is wide enough to take in part of the neighbours' states, so its weight in the filled states and at the Fermi level can be too high.", "These states are calculated without spin–orbit coupling, which would split Bi 6p.", "The remaining notes are on the crystal's structure and ground state.", "r²SCAN puts the magnetic metals Cr, Fe and Co too low in energy beside many of their compounds, so one that has been made can seem unstable, most of all where that element is among its competing phases.", "r²SCAN can give a metal moments that are too large, or that the real one lacks, and can choose the wrong order."], "values": {"filled_shells": {"Y 4d": {"electrons_per_atom": 2.1, "centre_eV": -1.54, "lower_mark_eV": -3.2, "upper_mark_eV": -0.3}, "Co 3d": {"electrons_per_atom": 7.9, "centre_eV": -1.8, "lower_mark_eV": -3.0, "upper_mark_eV": -0.7}, "Bi 6s": {"electrons_per_atom": 1.6, "centre_eV": -11.34, "lower_mark_eV": -11.4, "upper_mark_eV": -10.4}, "Bi 6p": {"electrons_per_atom": 3.9, "centre_eV": -3.0, "lower_mark_eV": -3.9, "upper_mark_eV": -1.4}}, "states_at_the_fermi_level_per_eV_per_atom": 0.53, "mean_states_per_eV_per_atom_in_ranges_from_the_fermi_level": {"−1.5 to 0 eV": 1.21, "−0.3 to 0 eV": 0.67, "0 to 0.3 eV": 0.56, "0 to 1.5 eV": 1.04}, "shares_at_the_fermi_level_percent": {"Y 4d": 62, "Co 3d": 21, "Bi 6p": 1, "the rest": 16}, "states_at_the_fermi_level_per_eV_per_atom_of_its_element": {"Y 4d": 0.52, "Co 3d": 0.35, "Bi 6s": 0.007, "Bi 6p": 0.097}}, "structure": {"cell": {"a": 9.759}, "sites": [["Y", "24g", 0, 0.195, 0.3049], ["Co", "12e", 0.1106, 0, 0.5], ["Bi", "2a", 0, 0, 0]], "relaxed_in": "r²SCAN", "starting_structure": "a calculated one from the Alexandria database"}, "ground_state": {"method": "r²SCAN", "program": "our DFT code", "energy_above_hull_meV_per_atom": 13, "magnetic_order": "ferrimagnetic"}, "notes_on_the_results": {"notes": ["Within 1.5 eV of the Fermi level the density of states, per eV and atom and averaged over about 0.1 eV, is highest (1.81) at −1.40 eV. It stays above half of that from −2.48 to −0.33 eV, which reaches beyond those 1.5 eV. Within 1.5 eV of the Fermi level it is lowest (0.52) at +0.50 eV."]}, "run_times": {"this_property": ["Our DFT code, r²SCAN single point with density of states (19 atoms, 5×5×5 k-mesh, 10×10×10 k-mesh for the density of states, spin-polarised): 92 s on 16 vCPUs (AMD EPYC)."]}}